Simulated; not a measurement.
{"formula": "Cs2ReF6", "space_group": "P-3m1", "property": "band gap", "method": {"name": "HSE06, without phonons or spin–orbit coupling", "program": "dft", "known_error": "In our one test on a magnet of a 4d or 5d metal HSE06's gap was about 2 eV wider than the measured one, and in 44 magnetic insulators of 3d metals it missed by 0.7 eV on average."}, "notes": ["Whether the gap is direct is judged in the zone of the magnetic cell, which is twice as large as the crystal's primitive cell and folds its bands.", "Excitations within a partly filled d shell can absorb light far below this gap.", "Spin–orbit coupling, which is left out, may change this gap.", "The remaining notes are on the crystal's structure and ground state.", "The magnetic orders were compared without spin–orbit coupling, which is strong on Re, and can change which is lowest.", "r²SCAN can choose the wrong magnetic order, or give one to a crystal that really has none."], "values": {"band_gap_eV": 4.16, "gap_type": "indirect, but nearly direct", "least_direct_gap_eV": 4.18, "band_gap_with_spin_orbit_eV": null}, "structure": {"cell": {"a": 6.298, "c": 4.961}, "sites": [["Cs", "2d", "1/3", "2/3", 0.2969], ["Re", "1a", 0, 0, 0], ["F", "6i", 0.1511, 0.8489, 0.7841]], "relaxed_in": "r²SCAN", "starting_structure": "a calculated one from the Materials Project"}, "ground_state": {"method": "r²SCAN", "program": "dft", "energy_above_hull_meV_per_atom": 0, "band_gap_eV": 2.69, "band_gap_with_spin_orbit_eV": 2.34, "magnetic_order": "antiferromagnetic"}, "notes_on_the_results": {"notes": ["HSE06 with spin–orbit coupling isn't set up here for magnets. The change that the coupling makes in r²SCAN would leave a gap of 3.80 eV, but what it does to this partly filled shell there needn't hold in HSE06."]}, "run_times": {"this_property": ["HSE06 single point with band energies (18 atoms, 30 k-points, bands at 6 k-points, spin-polarised): 61 s on 16 vCPUs (AMD EPYC)."]}}